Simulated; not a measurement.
{"formula": "C12H8Br2CoN4", "space_group": "P-1", "property": "effective masses", "method": {"name": "r²SCAN+rVV10 without spin–orbit coupling or phonons, as the bare bands' conductivity masses, averaged over each edge's carriers at 300 K", "program": "The DFT code and BoltzTraP2 26.3.1", "known_error": "We have no test on magnets or on bands as narrow as its electrons', whose masses depend strongly on the functional, and whose real carriers often hop as small polarons."}, "notes": ["A carrier's mass is the harmonic mean over directions.", "The distance to the next band is the least at one k-point, among the states within 0.1 eV of the edge.", "A density-of-states mass is that of one band with both spins which would hold as many carriers.", "The moments are held in their order, which a real crystal may have lost at 300 K. Another order, even of nearly the same energy, can halve or double a heavy mass.", "Values are capped at 50 mₑ. A heavier mass is only rough, and the interpolation's noise can make it far too light.", "Coordinates of k are in the reciprocal axes of the conventional cell.", "The remaining notes are on the crystal's structure and ground state.", "Without a U, the gap in r²SCAN+rVV10 of a compound with moments on an open d shell can be several times too narrow.", "r²SCAN+rVV10 can choose the wrong magnetic order, or give one to a crystal that really has none."], "caution": "Some of these results are doubtful; see the notes after them.", "values": {"electron_mass_mₑ": "over 50", "electron_masses_by_direction_mₑ": {"along a": 27, "at 2° from the normal to the ab plane": "over 50", "normal to the ac plane": "over 50"}, "electron_density_of_states_mass_mₑ": 11, "effective_density_of_conduction_states_at_300_K_per_cm3": 9.8e+20, "conduction_bottom_at": "zone-boundary point k = (0, 0, 0.5)", "distance_to_the_next_conduction_band_of_its_spin_eV": 0.28, "distance_to_the_conduction_bottom_of_the_other_spin_eV": 0.04, "hole_mass_mₑ": 2.1, "hole_masses_by_direction_mₑ": {"along a": 0.71, "at 3° from [01−1]": "over 50", "at 5° from [1−1−1]": "over 50"}, "hole_density_of_states_mass_mₑ": 3.3, "effective_density_of_valence_states_at_300_K_per_cm3": 1.5e+20, "valence_top_at": "zone-boundary point k = (0, 0.5, 0)", "distance_to_the_next_valence_band_of_its_spin_eV": 0.04, "distance_to_the_valence_top_of_the_other_spin_eV": 0.04}, "structure": {"cell": {"a": 3.684, "b": 13.414, "c": 13.437, "alpha": 86.71, "beta": 87.1, "gamma": 83.95}, "sites": [["Co", "1a", 0, 0, 0], ["Co", "1g", 0, 0.5, 0.5], ["C", "2i", -0.0074, 0.1556, 0.8259], ["C", "2i", 0.051, 0.193, 0.7288], ["C", "2i", 0.0725, 0.4982, 0.2772], ["C", "2i", 0.1332, 0.3368, 0.345], ["C", "2i", 0.1701, 0.4659, 0.1818], ["C", "2i", 0.0846, 0.9929, 0.7779], ["C", "2i", 0.1346, 0.1278, 0.6529], ["C", "2i", 0.1893, 0.5404, 0.1025], ["C", "2i", 0.1493, 0.025, 0.6785], ["C", "2i", 0.229, 0.2987, 0.2524], ["C", "2i", 0.2529, 0.3632, 0.1686], ["C", "2i", 0.2376, 0.9507, 0.6074], ["N", "2i", 0.0596, 0.4356, 0.3576], ["N", "2i", 0.0126, 0.0567, 0.8503], ["N", "2i", 0.2051, 0.6044, 0.0414], ["N", "2i", 0.3138, 0.8873, 0.5529], ["H", "2i", 0.0337, 0.2729, 0.7121], ["H", "2i", -0.0696, 0.2051, 0.8868], ["H", "2i", 0.0058, 0.577, 0.2894], ["H", "2i", 0.1165, 0.2879, 0.4117], ["H", "2i", 0.1888, 0.1546, 0.5767], ["H", "2i", 0.0966, 0.9137, 0.8], ["H", "2i", 0.2892, 0.2184, 0.246], ["H", "2i", 0.3326, 0.336, 0.0956], ["Br", "2i", 0.4405, 0.129, 0.0383], ["Br", "2i", 0.4625, 0.6269, 0.4434]], "relaxed_in": "r²SCAN+rVV10", "starting_structure": "a measured one from the Crystallography Open Database"}, "ground_state": {"method": "r²SCAN+rVV10", "program": "dft", "energy_above_hull_meV_per_atom": 285, "magnetic_order": "ferrimagnetic", "kind_of_order_is_decided_in_this_method": false}, "notes_on_the_results": {"notes": ["The conduction band comes within 0.02 eV of its bottom at the zone-boundary point k = (0, 0.5, 0) too.", "Electrons, whose edge lies at the zone-boundary point k = (0, 0, 0.5): 27.2 mₑ along a, 7000 at 2° from the normal to the ab plane and over 100000 normal to the ac plane, with a harmonic mean of 81. Their band comes within 0.02 eV of that edge at the zone-boundary point k = (0, 0.5, 0), where the gap counts as direct. Their density-of-states mass, that of one band with both spins which would hold as many carriers as all their valleys do, is 11.5 mₑ. At the edge's own wavevector, the next band of its spin lies 0.99 eV higher. Among the states within 0.1 eV of the edge, that vertical distance falls to about 0.28 eV. The other spin's edge lies about 0.04 eV higher.", "Holes, whose edge lies at the zone-boundary point k = (0, 0.5, 0): 0.71 mₑ along a, 2300 at 3° from [01−1] and 3100 at 5° from [1−1−1], with a harmonic mean of 2.13. Their density-of-states mass, that of one band with both spins which would hold as many carriers as all their valleys do, is 3.32 mₑ. At the edge's own wavevector, the next band of its spin lies 0.22 eV lower. Among the states within 0.1 eV of the edge, that vertical distance falls to about 0.04 eV. The other spin's edge lies about 0.04 eV lower.", "HSE06 puts the conduction bottom at zone-boundary point k = (0.5, 0, 0), so the electrons' masses may differ from these.", "The gap of these bands, 1.56 eV, is well under HSE06's, 2.82, but HSE06 can overstate the gaps of such compounds, so either may be the nearer.", "The remaining notes are on the crystal's structure and ground state.", "The crystal's relaxation moved far from the starting structure.", "Its volume ends 6% smaller than in the measured structure from which it began. The calculation leaves out thermal and zero-point expansion.", "An atom of Co has a shortest bond of 2.11 Å, against 1.91 in the starting structure. So it may have ended in a higher spin state than the real crystal's, and then the structure, moments and gap aren't the real one's.", "The magnetic order is undecided, since the lowest states are too close to rank with confidence. Its opposed Co moments are equal, as in an antiferromagnet, and it counts as ferrimagnetic only because no symmetry relates their sites."]}, "run_times": {"this_property": ["r²SCAN+rVV10 single point with band energies, 6 runs (54 atoms, 64 k-points, spin-polarised): from 76 s (bands at 2 k-points) to 3.1 min (bands at 320 k-points) on 16 vCPUs, summing to 14 min.", "BoltzTraP2, band interpolation and Boltzmann transport (54 atoms, 18 bands, 525 irreducible k-points): 8 s on 4 vCPUs (AMD EPYC).", "Together these used 3.7 vCPU-hours."]}}